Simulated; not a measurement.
{"formula": "Sc4Pt3Al16", "space_group": "P4/mmm", "property": "Bader charges", "method": {"name": "r²SCAN, with Bader's analysis of the density", "program": "our DFT code", "known_error": "In our tests on over 100 crystals, our DFT code's and VASP's mean charges of an element differed by 0.01 e in the median, and by about 0.3 e at most, in perchlorates, where our DFT code's match a calculation with all the electrons."}, "notes": ["Sites are numbered by element in the order of the structure's list, and are given only where an element's atoms differ by 0.05 e or more.", "A Bader charge is not an oxidation state: in a salt it's usually smaller, and in an alloy it also counts how the atoms share the space.", "Our own script averages the atoms' charges, and gives any maximum of the density on a bond between two like atoms of a non-metal or metalloid to those atoms.", "Electrons between the atoms, as in an electride, count as an atom's unless the density has a maximum there.", "The values leave out spin–orbit coupling."], "values": {"mean_charges_e": {"Sc": 1.37, "Pt": -4.34, "Al": 0.47}, "charges_of_unlike_sites_e": {"Pt1": -4.03, "Pt2": -4.5, "Al1": 0.05, "Al2": -0.23, "Al3": 0.09, "Al4": 0.94}, "mean_basin_volumes_Å3": {"Sc": 12.1, "Pt": 38.0, "Al": 14.7}}, "structure": {"cell": {"a": 6.032, "c": 10.938}, "sites": [["Sc", "4i", 0, 0.5, 0.1884], ["Pt", "1a", 0, 0, 0], ["Pt", "2e", 0, 0.5, 0.5], ["Al", "2g", 0, 0, 0.2238], ["Al", "2h", 0.5, 0.5, 0.1956], ["Al", "4j", 0.2858, 0.2858, 0], ["Al", "8r", 0.2545, 0.2545, 0.3727]], "relaxed_in": "r²SCAN", "starting_structure": "a calculated one from the Alexandria database"}, "ground_state": {"method": "r²SCAN", "program": "our DFT code", "energy_above_hull_meV_per_atom": 68, "magnetic_order": "none"}, "run_times": {"this_property": ["Our DFT code, r²SCAN single point with Bader charges (23 atoms, 216 k-points): 15 s on 16 vCPUs (AMD EPYC)."]}}